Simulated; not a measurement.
{"formula": "ZnSnO3", "space_group": "R3c", "property": "band gap under pressure", "method": {"name": "r²SCAN, from cells of slightly less and more volume with the shape and atoms relaxed, at 0 K", "program": "our DFT code", "known_error": "In our tests of r²SCAN on nine mostly stiff crystals without moments, the gap's dE/d ln V was on average 1.0 eV from the measured one and its dE/dP 7 meV per GPa, though a soft crystal's error per GPa can be many times that."}, "notes": ["The slopes leave out spin–orbit coupling, which can change them.", "The remaining notes are on the crystal's structure and ground state.", "The gap of an oxide of Zn, Cd, In or tetravalent Sn in r²SCAN is often half the real one."], "caution": "The crystal's structure or ground state is in some doubt; see the notes after the results.", "values": {"gap_slope_with_pressure_meV_per_GPa": 35.6, "gap_slope_with_log_volume_eV": -6.88, "least_direct_gap_slope_with_log_volume_eV": -6.88, "hydrostatic_bulk_modulus_GPa": 193}, "structure": {"cell": {"a": 5.27, "c": 14.021}, "sites": [["Zn", "6a", 0, 0, 0], ["Sn", "6a", 0, 0, 0.2179], ["O", "18b", 0.0358, 0.3569, 0.2876]], "relaxed_in": "r²SCAN", "starting_structure": "a calculated one from the Materials Project"}, "ground_state": {"method": "r²SCAN", "program": "our DFT code", "energy_above_hull_meV_per_atom": 32, "band_gap_eV": 2.0, "band_gap_with_spin_orbit_eV": 1.99, "magnetic_order": "none"}, "notes_on_the_results": {"notes": ["With 2% less and more volume (steps of 0.02 in ln V), and the shape and atoms relaxed, the pressure changes by +4.03 and −3.69 GPa, which is a bulk modulus of 193 GPa. Each 1% of volume changes a by 0.28% and c by 0.44%.", "The r²SCAN gap changes by +136 meV when squeezed and by −139 meV when stretched, so dE/d ln V is −6.88 eV and dE/dP is 35.6 meV per GPa.", "The gap stays direct, so the least direct gap has nearly the same slope.", "The remaining notes are on the crystal's structure and ground state.", "Only estimates put some other structures of this formula higher, so one may still be lower. They rest partly on a stored DFT result in VASP's r²SCAN+rVV10, shifted by a fit to the scale of our DFT code's r²SCAN, and partly on a structure that a learned potential relaxed, and DFT didn't."]}, "run_times": {"this_property": ["Our DFT code, r²SCAN relaxation in a fixed cell, 3 runs (10 atoms, 7×7×7 k-mesh): from 10 s (1 step) to 43 s (6 steps) on 4 vCPUs, summing to 87 s.", "Our DFT code, r²SCAN relaxation in a fixed cell, 2 runs (10 atoms, 7×7×7 k-mesh): 4 s (1 step) and 26 s (4 steps) on 16 vCPUs (AMD EPYC).", "Our DFT code, r²SCAN single point with band energies, 3 runs (10 atoms, 108 k-points, bands at 39 k-points): 5 to 10 s each on 4 vCPUs (AMD EPYC), summing to 20 s.", "Together these used 15 vCPU-minutes."]}}